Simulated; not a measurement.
{"step": "Ru(CH2CCH2)* → Ru* + CH2CCH2*", "face": "Ru(0001)", "about": "Part of a network of reactions for the thermal atomic layer deposition of Ru on itself. The slab was cut from the crystal at rev-vdW-DF2's lattice (a = 2.711, c = 4.276 Å), and is 6.4 Å thick, with its lowest 50% of atoms held. In rev-vdW-DF2's tests of this slab with Cl, CO and an adatom, a finer k-mesh than the energies' moved an energy of adsorption by up to 0.01 eV (0.5%), a wider cell (where the site was the same) by 0.01 eV (0.6%), and more held layers by 0.07 eV (3.3%), where the percentages are of those energies' mean size.", "method": "Plane-wave PAW DFT in our DFT code. rev-vdW-DF2 made the structures and vibrations, from starts that learned potentials proposed, and r²SCAN+rVV10, optB88-vdW and RPBE are single points on those structures. optB88-vdW is close kin to rev-vdW-DF2, so their agreement shows little, and RPBE has no dispersion, so it binds large fragments too weakly. A star marks what is adsorbed. Each fragment is alone in its cell on a clean face, where a film that grows is crowded and rough. Energies are electronic, with no zero-point energy unless they say so. The slab is Ru64, with its lowest 32 atoms held, in a cell of 1.02 nm² by 25 Å, with a dipole correction. Its k-mesh is 2×2 shifted for structures and 3×3 shifted for energies, which are extrapolated from a Gaussian smearing of 0.2 eV. Each energy had a search for lower electronic states. rev-vdW-DF2's also tested for a magnet, and the other methods have spin only where it found one. Wavenumbers are with the slab held still, so by the reduced mass the stretch of a bond to one of its atoms is too low, by up to about half where that atom is much the lighter. Reactants and products are each at their lowest found, and apart, from runs that aren't among those timed here. Atoms count as bonded within 1.22 times the sum of their covalent radii plus 0.1 Å, and hollows of different stacking aren't told apart.", "search": "The learned potential PET-MAD began 32 scans, and refined the lowest, which it also tried at 24 other places. Another learned potential climbed from 32 copies of the lowest tops. DFT tried 4 of the lowest paths, and a lower one may exist. Moves between sites and conformers are taken to be faster than the step. One calculator jumped between all these structures, which is the likely cause of any warning on its trajectory's energy.", "known_errors": ["Against 15 barriers of small molecules on Ru, Rh, Ir and NiAl, derived from measurements (three are those of functionals that match molecular beams, one of them RPBE), the mean absolute error was 0.41 eV (46% of the mean size) in rev-vdW-DF2, 0.50 (55%) in r²SCAN+rVV10, 0.35 (39%) in optB88-vdW and 0.16 (18%) in RPBE. On average rev-vdW-DF2 put the 7 from the gas 0.56 eV (77%) too low, the 5 splittings on the surface 0.29 eV (31%) too low and the 3 recombinations 0.28 eV (22%) too high. In rev-vdW-DF2, 29 differences between them of over 0.2 eV (0.87 on average) were 58% off, and 86% had the right sign. So rev-vdW-DF2 missed our pass mark (0.2 eV and 25%, with differences under 50% off and 85% right in sign). RPBE met it. Trends between faces are barely tested. No measured case had a halogen, a precursor or a large ligand, or was on Mo or a silicide.", "In all 26 whole reactions that were checked against tabulated enthalpies (of metal halides, carbonyls and RuO₄), all four methods put the way from the gaseous precursor to the film too far uphill, by a mean 1.6 to 1.9 eV a molecule (47% to 57% of the mean size). Their spread doesn't show this error, and how it's shared among the steps is unknown.", "A random 162 steps were searched again on PET-MAD alone, about three times as hard and from another seed. In rev-vdW-DF2 its top was over 0.1 eV lower (about 14% of a typical barrier) in 24, and that much higher in 11. Only 10 of the lower ones were converged saddles that lead to the products, and those were at most 0.5 eV lower.", "As a test of the program alone, VASP made r²SCAN+rVV10 single points on the same structures for 1099 steps of smaller fragments without spin. Its barriers differed from our DFT code's by a mean 0.004 eV (0.6% of their mean size), and by at most 0.03."], "outcome": "The top is a saddle that was converged on DFT's forces, with a negative curvature along its mode. DFT relaxations from its two sides gave the structures before and after it. Those could stop at 0.05 eV/Å, so either may be a shelf and no true minimum.", "top_above_the_reactants_eV": {"rev-vdW-DF2": 0.27, "r²SCAN+rVV10": 0.36, "optB88-vdW": 0.21, "RPBE": 0.24, "range": "0.15 eV, 56% of their mean size (0.15 eV without RPBE)"}, "reaction_energy_eV": {"rev-vdW-DF2": -0.06, "r²SCAN+rVV10": -0.03, "optB88-vdW": -0.1, "RPBE": -0.09, "range": "0.07 eV, of values near zero (0.07 eV without RPBE)", "signs": "too near zero to tell"}, "rates": {"about": "By transition-state theory, at kT/h over the highest in free energy of the top and the two sides, with no tunnelling, diffusion or count of equivalent paths. Where two fragments meet, a constant is per site, and is to be multiplied by both coverages. The adsorbate's atoms vibrate harmonically on a rigid slab, with imaginary modes and those under 50 cm⁻¹ raised to that, which understates the entropy of what is loosely bound.", "°C": [200, 300, 400], "forward": {"rev-vdW-DF2_zero_point_change_to_the_top_eV": -0.02, "rev-vdW-DF2_prefactor_over_the_top_at_300_°C_per_s": "1.4e+13", "log10_rate_constant_per_s": {"rev-vdW-DF2": [10.4, 10.9, 11.3], "r²SCAN+rVV10": [9.5, 10.2, 10.7], "optB88-vdW": [11.1, 11.5, 11.8], "RPBE": [10.7, 11.2, 11.5], "range": [1.6, 1.3, 1.1], "range_without_RPBE": [1.6, 1.3, 1.1]}}, "backward": {"rev-vdW-DF2_zero_point_change_to_the_top_eV": -0.01, "rev-vdW-DF2_prefactor_over_the_top_at_300_°C_per_s": "8.0e+12", "log10_rate_constant_per_s": {"rev-vdW-DF2": [9.4, 10.0, 10.5], "r²SCAN+rVV10": [8.9, 9.6, 10.1], "optB88-vdW": [9.7, 10.3, 10.7], "RPBE": [9.4, 10.1, 10.5], "range": [0.8, 0.7, 0.6], "range_without_RPBE": [0.8, 0.7, 0.6]}}}, "in_rev-vdW-DF2": {"apart": {"Ru(CH2CCH2)*": "Ru to 3 Ru; C to 1 Ru (×2); C to 2 Ru", "Ru*": "Ru to 3 Ru", "CH2CCH2*": "C to 1 Ru (×2); C to 2 Ru"}, "along_the_path": {"before": {"eV_against_the_top_on_the_structures_mesh": -0.04, "parting_Ru1–C5_Å": 2.11, "bonded": "Ru to 3 Ru; C to 1 Ru (×3)"}, "top": {"eV_against_the_top_on_the_structures_mesh": 0.0, "parting_Ru1–C5_Å": 2.35, "bonded": "Ru to 3 Ru; C to 1 Ru (×3)"}, "after": {"eV_against_the_top_on_the_structures_mesh": -0.17, "parting_Ru1–C5_Å": 3.07, "bonded": "Ru to 3 Ru; C to 1 Ru (×2); C to 3 Ru"}}, "at_the_top": {"bonds_to_the_slab_Å": {"Ru1–Ru(s)": [2.42, 2.42, 2.44], "C2–Ru(s)": [2.23], "C5–Ru(s)": [2.07], "C6–Ru(s)": [2.23]}, "own_bonds_Å": {"C2–H3": 1.1, "C2–H4": 1.1, "Ru1–C5": 2.35, "C2–C5": 1.46, "C5–C6": 1.45, "C6–H7": 1.11, "C6–H8": 1.1}, "bader_charge_e": -0.45, "bader_charges_e": {"Ru1": 0.07, "C2": -0.17, "H3": 0.01, "H4": 0.03, "C5": -0.27, "C6": -0.18, "H7": 0.0, "H8": 0.04}, "work_function_eV": {"clean": 5.3, "with_it": 4.57}, "d_band_centre_of_the_bonded_atoms_when_clean_eV": -1.46, "largest_move_of_a_slab_atom_Å": 0.14, "wavenumbers_cm-1": "122i 66 103 111 210 239 301 331 372 503 604 652 856 879 922 942 1085 1222 1390 1400 2865 2920 2974 2989", "structure_Å": "Ru1 0.00 0.00 1.82; C2 -2.06 -2.55 2.15; H3 -1.08 -3.01 2.36; H4 -2.84 -2.92 2.84; C5 -2.06 -1.13 1.85; C6 -3.23 -0.31 2.11; H7 -3.04 0.77 2.26; H8 -3.98 -0.68 2.83; Ru(s) 1.50 -0.80 0.09; Ru(s) 0.07 1.70 0.10; Ru(s) -1.33 -0.79 -0.06; Ru(s) -2.60 -3.08 0.05; Ru(s) -3.96 -0.71 0.05"}}, "run_times": ["a search for a fragment's poses with the learned potential PET-MAD (72 atoms): 683 s on 16 vCPUs (Intel Xeon).", "a search for a step's saddles with the learned potential PET-MAD (72 atoms): 883 s on 16 vCPUs (Intel Xeon).", "rev-vdW-DF2 search for a saddle and its ends in our DFT code, with the learned potential PET-MAD choosing the steps, 2 runs (72 atoms): 469 to 1,840 s each on 16 vCPUs (Intel Xeon).", "rev-vdW-DF2 relaxation of a slab in our DFT code (64 atoms): 29 s on 16 vCPUs (AMD EPYC).", "rev-vdW-DF2 single point on a slab in our DFT code, with a search for lower electronic states, 3 runs (64 to 72 atoms): 18 to 351 s each on 16 vCPUs (AMD EPYC).", "r²SCAN+rVV10 single point on a slab in our DFT code, with a search for lower electronic states, 2 runs (64 to 72 atoms): 115 to 151 s each on 16 vCPUs (AMD EPYC).", "optB88-vdW single point on a slab in our DFT code, with a search for lower electronic states, 2 runs (64 to 72 atoms): 35 to 49 s each on 16 vCPUs (AMD EPYC).", "RPBE single point on a slab in our DFT code, with a search for lower electronic states, 2 runs (64 to 72 atoms): 31 to 72 s each on 16 vCPUs (AMD EPYC, Intel Xeon).", "searches for saddles and their ends with a learned potential, and not DFT (72 atoms): 7 s on one shared H100.", "rev-vdW-DF2 force constants of an adsorbate by finite differences in our DFT code, 2 runs (72 atoms): 297 to 767 s each on 16 vCPUs (AMD EPYC, Intel Xeon)."]}